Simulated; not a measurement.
{"formula": "NaAcOsO6", "space_group": "P312", "property": "electric field gradients and quadrupole couplings", "method": {"name": "r²SCAN", "program": "dft", "known_error": "These runs use's own PAW data, which differ from the ground state's."}, "notes": ["The gradients are for atoms at rest. Vzz is the tensor's principal value of largest size. A coupling is the size of eQVzz/h, for the isotope's tabulated quadrupole moment Q (Stone, IAEA, INDC(NDS)-0833, 2021).", "Spin–orbit coupling is left out, which can move the gradients at and beside Os. In our tests it moved some heavy elements' by next to nothing, and Bi's in Bi₂Se₃ by over half.", "We haven't compared a gradient at Ac and Os with measurement, so the known error doesn't cover it.", "The remaining notes are on the crystal's structure and ground state.", "The gap in r²SCAN is typically 20 to 30% too narrow, by our tests."], "values": {"sites": {"Na": {"Vzz_1e21_V_per_m2": 0.44, "asymmetry": 0.0, "isotope": "23Na", "quadrupole_coupling_size_MHz": 1.09, "highest_NQR_line_MHz": 0.547}, "Ac": {"Vzz_1e21_V_per_m2": -6.66, "asymmetry": 0.0}, "Os": {"Vzz_1e21_V_per_m2": -0.75, "asymmetry": 0.0, "Vzz_axis": "along c", "isotope": "189Os", "quadrupole_coupling_size_MHz": 15.6, "highest_NQR_line_MHz": 7.81}, "O": {"Vzz_1e21_V_per_m2": 2.49, "asymmetry": 0.15, "isotope": "17O", "quadrupole_coupling_size_MHz": 1.54, "highest_NQR_line_MHz": 0.46}}}, "structure": {"cell": {"a": 5.51, "c": 5.111}, "sites": [["Na", "1a", 0, 0, 0], ["Ac", "1d", "1/3", "2/3", 0.5], ["Os", "1e", "2/3", "1/3", 0], ["O", "6l", 0.393, 0.0595, 0.7918]], "relaxed_in": "r²SCAN", "starting_structure": "a calculated one from the Alexandria database"}, "ground_state": {"method": "r²SCAN", "program": "dft", "energy_above_hull_meV_per_atom": 22, "magnetic_order": "none"}, "notes_on_the_results": {"notes": ["By Löwdin's projections in the DFT code, Os's d orbitals hold 5.34 electrons, and dxy + dx²−y² − (dxz + dyz)/2 − dz² is 0.00, with z along the axis of Vzz. These counts move charge from anions to cations, so they compare only between sites with like neighbours, and to about 0.03 electron. A positive imbalance makes Vzz more positive, but uneven p orbitals, which aren't counted, often outweigh it."]}, "run_times": {"this_property": ["r²SCAN single point with electric field gradients (9 atoms, 324 k-points): 24 s on 4 vCPUs (Intel Xeon).", "r²SCAN single point (9 atoms, 324 k-points): 31 s on 4 vCPUs (Intel Xeon).", "Together these used 3.7 vCPU-minutes."]}}